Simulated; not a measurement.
{"formula": "Ca3MnN3", "space_group": "Cmcm", "property": "dielectric response", "method": {"name": "r²SCAN finite displacements for the vibrations and the Born charges, by forces and Berry phases, and HSE06 perturbation theory for the electronic permittivity, at 0 K, in its magnetic order", "program": "dft", "known_error": "In our tests of this method on magnetic insulators in which HSE06 gave a value, most of them with a U, the electronic permittivity was typically 5% from the measured one (12 crystals, whose mean errors reached 10%), and the static one typically 7% (15, many measured at room temperature, whose mean errors reached 21%)."}, "notes": ["Perturbation theory here doesn't take r²SCAN with spin, so the electronic permittivity is HSE06's, on the same structure.", "The indices and the reflectance, at normal incidence, hold well below the gap and above the vibrations, and the polarisability is by Clausius and Mossotti's relation. A single permittivity is a mean over directions, and the single index and the reflectance follow from the mean electronic permittivity. The principal indices are listed lowest first, and the birefringence is their spread.", "Tensors have x along a and y in the plane of a and b, and a Born tensor is that of the atom at its site's listed position, with a row for each direction of the field. An element's sites are numbered in the structure's order.", "The listed frequencies are harmonic, at Γ and transverse, with each degenerate set given once. Stability away from Γ wasn't calculated.", "The remaining notes are on the crystal's structure and ground state.", "r²SCAN can choose the wrong magnetic order, or give one to a crystal that really has none."], "caution": "Some of these results are doubtful; see the notes after them.", "values": {"static_permittivity": 18.7, "electronic_permittivity": 6.32, "ionic_permittivity": 12.4, "refractive_index": 2.51, "principal_refractive_indices": [2.385, 2.495, 2.657], "birefringence": 0.271, "reflectance_below_the_gap": 0.186, "electronic_polarisability_Å3_per_formula_unit": 16.2, "static_permittivity_tensor": [[23.5, 0, 0], [0, 16.0, 0], [0, 0, 16.7]], "electronic_permittivity_tensor": [[6.22, 0, 0], [0, 5.69, 0], [0, 0, 7.06]], "born_charges_e": [{"site": "Ca1", "mean": 2.85, "tensor": [[3.37, 0, 0], [0, 2.6, 0], [0, 0, 2.57]]}, {"site": "Ca2", "mean": 2.37, "tensor": [[2.18, -0.75, 0], [-0.3, 2.35, 0], [0, 0, 2.58]]}, {"site": "Mn", "mean": -0.25, "tensor": [[2.17, 0, 0], [0, 1.28, 0], [0, 0, -4.2]]}, {"site": "N1", "mean": -2.54, "tensor": [[-2.4, 0, 0], [0, -3.97, 0], [0, 0, -1.24]]}, {"site": "N2", "mean": -2.4, "tensor": [[-3.75, 0.86, 0], [1.06, -2.3, 0], [0, 0, -1.15]]}], "infrared_active_frequencies_cm-1": [138, 187, 201, 205, 211, 217, 283, 290, 316, 320, 341, 344, 486, 687, 713, 748], "permittivity_that_each_adds": [2.24, 0.01, 2.64, 0.23, 2.47, 2.39, 0.09, 0.31, 0.18, 0.03, 0.52, 0.01, 0.31, 0.5, 0.46, 0.01], "other_optical_frequencies_cm-1": [80, 166, 167, 170, 173, 189, 190, 210, 215, 220, 242, 281, 307, 318, 323, 326, 330, 368, 388, 458, 686, 699, 755], "highest_polar_longitudinal_frequency_cm-1": 810}, "structure": {"cell": {"a": 8.338, "b": 10.185, "c": 5.011}, "sites": [["Ca", "4c", 0, 0.1078, 0.25], ["Ca", "8g", 0.2124, 0.384, 0.25], ["Mn", "4c", 0, 0.6995, 0.25], ["N", "4c", 0, 0.8745, 0.25], ["N", "8g", 0.1921, 0.6255, 0.25]], "relaxed_in": "r²SCAN", "starting_structure": "a calculated one from the Materials Project"}, "ground_state": {"method": "r²SCAN", "program": "dft", "energy_above_hull_meV_per_atom": 0, "magnetic_order": "antiferromagnetic"}, "notes_on_the_results": {"notes": ["Of the 12.4 that the ions add to the mean permittivity, 2.64 comes from the vibration at 201 cm⁻¹ (kinetic energy 70% Mn and 30% Ca), 2.47 from that at 211 cm⁻¹ (64% Ca and 28% N) and 2.39 from that at 217 cm⁻¹ (52% Ca, 28% Mn and 19% N). The lowest vibration that adds 0.1 or more is at 138 cm⁻¹ (83% Ca and 11% Mn), and adds 2.24. The polar vibrations' mean frequency, weighted by what each adds and taken over inverse squares, is 200 cm⁻¹.", "The lowest optical vibration's kinetic energy is 83% Ca and 12% N, and the highest one's 99% N.", "Where the gap without exact exchange is narrow or closed, as it is here, HSE06's electronic permittivity can be far off.", "The structure's symmetry forbids piezoelectricity.", "For comparison, the crystal was relaxed again and calculated wholly in PBEsol, with a U of 3.9 eV on Mn. Its volume there is 1.6% smaller. That gives a mean electronic permittivity of 7.59 and a static one of 20.0, with the lowest vibration at 79 cm⁻¹. That relaxation, and any run in PBEsol with phonons or Berry phases, count in this record's times, but not in its values.", "The remaining notes are on the crystal's structure and ground state.", "Without a U, the gap in r²SCAN of a compound with moments on an open d shell can be several times too narrow."]}, "run_times": {"this_property": ["r²SCAN finite-difference Γ-point phonons with their ground state (14 atoms, 192 k-points, spin-polarised): 16 min on 16 vCPUs (AMD EPYC).", "r²SCAN single point with Berry-phase polarisation, 18 runs (14 atoms, 288 k-points, spin-polarised): 57 s to 2.3 min each on 16 vCPUs (AMD EPYC), summing to 27 min.", "HSE06 single point (14 atoms, 48 k-points, spin-polarised): 52 s on 16 vCPUs (AMD EPYC).", "HSE06 DFPT permittivity and Born charges with their ground state (14 atoms, 48 k-points, 360-point k-mesh for the field's response in a reduced basis, 12-point k-mesh for the exact exchange in that response, spin-polarised): 62 min on 32 vCPUs (AMD EPYC).", "PBEsol+U single point, 5 runs (14 atoms, spin-polarised): from 10 s (24 k-points, light settings) to 38 s (192 k-points) on 4 vCPUs (AMD EPYC), summing to 1.8 min.", "PBEsol+U relaxation (14 atoms, 90 k-points, spin-polarised, 5 steps): 15 s on 16 vCPUs (AMD EPYC).", "PBEsol+U search for the lowest filling of the orbitals (14 atoms, 3×3×3 k-mesh, spin-polarised, light settings): 10 s on 4 vCPUs (AMD EPYC).", "PBEsol+U single point with band energies (14 atoms, 192 k-points, bands at 122 k-points, spin-polarised): 30 s on 16 vCPUs (AMD EPYC).", "PBEsol+U single point with band energies (14 atoms, 192 k-points, bands at 22 k-points, spin-polarised): 43 s on 4 vCPUs (AMD EPYC).", "PBEsol+U DFPT Γ-point phonons, permittivity and Born charges with their ground state (14 atoms, 192 k-points, 768-point k-mesh for the field's response in a reduced basis, spin-polarised): 25 min on 16 vCPUs (AMD EPYC).", "Together these used 52 vCPU-hours."]}}